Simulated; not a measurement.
{"formula": "Cs2BeTe2", "space_group": "Ibam", "property": "lattice thermal conductivity", "of": {"temperature_K": 600}, "method": {"name": "the phonons' Boltzmann equation by relaxation times, with three-phonon and isotope scattering, and wave-like tunnelling between branches, on forces from r²SCAN+rVV10", "program": "The DFT code and phono3py 4.13, with our own scripts for the force constants", "known_error": "In our tests near 300 K, some in PBEsol, crystals that were too anharmonic for this method or had imaginary modes came out at 0.3 to 4 times the measured value."}, "notes": ["The crystal is taken as perfectly ordered, and any mixing of its elements on one kind of site, as in a solid solution, would usually lower the conductivity, and greatly if their masses differ widely.", "Wavevectors q are in the reciprocal axes of the conventional cell. After ≡ comes the shortest equivalent one.", "The values leave out spin–orbit coupling.", "The remaining notes are on the crystal's structure and ground state.", "The gap in r²SCAN+rVV10 is typically 20 to 30% too narrow, by our tests."], "caution": "Some of these results are doubtful; see the notes after them.", "values": {"conductivity_W_per_m_K": null}, "structure": {"cell": {"a": 7.704, "b": 14.941, "c": 6.798}, "sites": [["Cs", "8j", 0.169, 0.3541, 0], ["Be", "4a", 0, 0, 0.25], ["Te", "8j", 0.1644, 0.0919, 0]], "relaxed_in": "r²SCAN+rVV10", "starting_structure": "a calculated one, made by putting other elements into a structure from the Materials Project or the Crystallography Open Database and relaxing it with the learned potential PET-OMat"}, "ground_state": {"method": "r²SCAN+rVV10", "program": "dft", "energy_above_hull_meV_per_atom": 0, "magnetic_order": "none"}, "notes_on_the_results": {"notes": ["The conductivity isn't settled, since the fitted force constants give imaginary phonons, among them one of 3i cm⁻¹ at the zone-boundary point q = (0, 0, 1) ≡ (0, 1, 0) (in the Brillouin zone of Ibam), moving the atoms mostly along c, with 51% of its kinetic energy on Te and 48% on Cs, which may be the fit's error or a real instability.", "With the imaginary modes simply left out, phono3py gives 0.59 W/(m K) at 600 K, as a mean over directions, with principal values from 0.32 to 1.0. That is by relaxation times and tunnelling, and without four-phonon scattering. It may be far off, and counts as no value. In our test in DFT, five real crystals with modes of up to 110i cm⁻¹ came out at 0.3 to 1.9 times their measured conductivities.", "In its harmonic spectrum, by frozen waves, a mode at Γ or on the zone's boundary is too soft, beside the calculation's noise, to be sure of its frequency or that it's real.", "The remaining notes are on the crystal's structure and ground state.", "An estimate puts this formula's other structure higher. It rests on a stored DFT result in the DFT code's r²SCAN, shifted by a fit to the scale of the DFT code's r²SCAN+rVV10. Only the shift depends on a structure that a learned potential relaxed."]}, "run_times": {"this_property": ["Drawing of randomly displaced supercells: 2 s on 4 vCPUs (AMD EPYC).", "r²SCAN+rVV10 single point, 130 runs: from 6 s (40 atoms, 4 k-points) to 43 s (30 atoms, 18 k-points) on 16 vCPUs, summing to 40 min.", "r²SCAN+rVV10 single point, 2 runs (30 atoms, 4 k-points): 14 to 22 s each on 4 vCPUs (Intel Xeon).", "r²SCAN DFPT permittivity and Born charges with their ground state (10 atoms, 48 k-points, further k-points of its own for the field's response): 19 s on 16 vCPUs (Intel Xeon).", "phono3py, harmonic phonons, after a fit of force constants to given forces (10 atoms, 990 q-points): 25 s on 16 vCPUs (AMD EPYC).", "phono3py, phonon Boltzmann transport by relaxation times with three-phonon scattering, after a fit of force constants to given forces (10 atoms, 990 q-points): 1.9 min on 16 vCPUs (AMD EPYC).", "Together these used 11 vCPU-hours."]}}